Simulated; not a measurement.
{"formula": "Ba3Zn2Ga9", "space_group": "Immm", "property": "relaxed structure and formation energy", "method": {"name": "r²SCAN", "program": "dft", "known_error": "On alloys and other crystals with few anions or none in our tests, it missed measured formation enthalpies by 0.05 eV per atom and volumes by 1.5% on average. Its competing phases and elements may have used any of our builds. Put on one zero, their energies agreed within 0.13 meV per atom in nine of ten, but about one magnetic run in fifty ended in another state."}, "notes": ["A learned potential took the relaxation's first steps, and DFT finished it. No distortion of lower symmetry was looked for, except any that an order of spins or orbitals brings, so the crystal may be unstable against one.", "The hull is built from a list of measured and predicted phases of these elements, in the same method. Most of those were relaxed by a learned potential and then loosely by DFT, which in a few left the potential's cell as it was.", "The states at the Fermi level are averaged over about 0.1 eV.", "A label such as Ba1 counts that element's sites, in the structure's order.", "The formation energy is relative to bcc Ba, hcp Zn and α-Ga.", "Our list of phases has no other structure of this formula, so none was compared."], "structure": {"cell": {"a": 4.625, "b": 10.003, "c": 13.749}, "sites": [["Ba", "2a", 0, 0, 0], ["Ba", "4i", 0, 0, 0.3114], ["Zn", "4h", 0, 0.2169, 0.5], ["Ga", "2d", 0.5, 0, 0.5], ["Ga", "8l", 0, 0.2725, 0.151], ["Ga", "8l", 0, 0.3643, 0.3399]], "relaxed_in": "r²SCAN", "before_relaxation": {"source": "a guess, made by putting other elements into a known structure and scaling its cell", "space_group": "Immm", "cell": {"a": 4.566, "b": 10.499, "c": 13.343}, "sites": [["Ba", "2a", 0, 0, 0], ["Ba", "4i", 0, 0, 0.3108], ["Zn", "4h", 0, 0.1991, 0.5], ["Ga", "2d", 0.5, 0, 0.5], ["Ga", "8l", 0, 0.2765, 0.1432], ["Ga", "8l", 0, 0.3705, 0.3415]]}}, "values": {"formation_energy_eV_per_atom": -0.354, "energy_above_hull_meV_per_atom": 127, "cohesive_energy_eV_per_atom": 2.83, "band_gap_eV": 0.0, "states_at_fermi_level_per_eV_per_atom": 0.39, "unenhanced_sommerfeld_coefficient_mJ_per_K2_per_mol_of_atoms": 0.91, "density_g_per_cm3": 6.11, "volume_Å3_per_atom": 22.72, "magnetic_order": "none", "dimensions_of_bonding": 3, "is_polar": false, "nearest_neighbours_Å": {"Zn–Ga": 2.65, "Ga–Ga": 2.69, "Ba–Ga": 3.29}, "neighbours": {"Ba1": "12 Ga (4 at 3.43 and 8 at 3.47 Å) and 4 Zn at 3.66 Å", "Ba2": "14 Ga at 3.29 to 3.66 Å and 2 Zn at 3.38 Å", "Zn": "8 Ga (2 at 2.65, 4 at 3.11 and 2 at 3.17 Å, the nearest two 112° apart) and 4 Ba (2 at 3.38 and 2 at 3.66 Å)", "Ga1": "4 Ga at 3.08 Å, 4 Zn at 3.17 Å and 4 Ba at 3.47 Å [cuboctahedron]", "Ga2": "4 Ga (2 at 2.69, 1 at 2.75 and 1 at 3.08 Å), 2 Zn at 3.11 Å and 4 Ba (2 at 3.29, 1 at 3.43 and 1 at 3.51 Å)", "Ga3": "1 Zn at 2.65 Å, 4 Ga (2 at 2.69, 1 at 2.72 and 1 at 2.75 Å) and 5 Ba (2 at 3.39, 2 at 3.47 and 1 at 3.66 Å)"}, "lowest_mixture_of_other_formulas": [{"formula": "BaGa4", "space_group": "I4/mmm", "share_of_atoms": 0.591, "formation_energy_eV_per_atom": -0.509, "structure_is_from": "the Materials Project"}, {"formula": "BaGa2", "space_group": "P6/mmm", "share_of_atoms": 0.256, "formation_energy_eV_per_atom": -0.577, "structure_is_from": "the Materials Project"}, {"formula": "BaZn13", "space_group": "Fm-3c", "share_of_atoms": 0.154, "formation_energy_eV_per_atom": -0.216, "structure_is_from": "the Materials Project"}], "energy_above_that_mixture_meV_per_atom": 127}, "notes_on_the_results": {"notes": ["No moments survive from a start with parallel spins."]}, "run_times": {"relaxation_and_ground_state": ["The learned potential PET-MAD, first guess at the structure, which DFT may not use (14 atoms): 9 s on 4 vCPUs (Intel Xeon).", "r²SCAN single point, 3 runs (14 atoms): from 17 s (96 k-points, light settings) to 33 s (96 k-points, spin-polarised, light settings) on 4 vCPUs (Intel Xeon), summing to 73 s.", "r²SCAN single point (14 atoms, 288 k-points): 10 s on 16 vCPUs (AMD EPYC).", "r²SCAN relaxation, 2 runs (14 atoms): 25 s (135 k-points, 5 steps) and 28 s (288 k-points, 4 steps) on 16 vCPUs (Intel Xeon).", "r²SCAN single point with band energies (14 atoms, 135 k-points, bands at 148 k-points): 13 s on 16 vCPUs (AMD EPYC).", "Together these used 26 vCPU-minutes."]}}